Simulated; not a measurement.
{"material": "amorphous AlBO₃ on 4H-SiC", "family": "amorphous insulators on GaN and silicon carbide", "design": {"channel": "4H-SiC", "host": "Al", "guest": "B", "share": 0.5, "nitrogen": 0}, "what": "one periodic stack of amorphous AlBO₃ and 4H-SiC(0001), with two interfaces", "formula": "Al24B24C120H24O84Si120", "method": "Quenched from the melt with the learned potential PET-MAD, and partly relaxed in r²SCAN with the channel's inner planes held. The barriers use this stack's line-up, HSE06 edges for the channel, and dielectric-dependent PBE0 edges for the vibrating glass. The channel is two mirrored halves, whose backs are capped with hydrogen and face each other across a gap.", "check_against_measurements": {"summary": "Barriers for holes were compared with 18 photoemission values from three groups, mostly of simple oxides on GaN. A change of insulator within one group's values was 0.63 eV off, against 1.03 eV for predicting no change, but among the metal oxides alone it was hardly better than predicting no change. Barriers for electrons failed the same check (1.6 eV off, no better than no change), and oxynitrides, the interface's own dipole and the other properties are unchecked.", "properties": {"barrier for holes": {"bar": "missed, with an error in a change of 0.63 eV, where 0.5 was allowed and predicting no change gives 1.03", "least_change_taken_as_resolved": "0.65 eV"}}, "failed": {"barrier for electrons": "an error in a change of 1.63 eV, against a bar of 0.50 and 1.60 for predicting no change"}}, "known_limit": "Against 12 measured cases on GaN and SiC, ten of this method's conduction edges were within about 0.8 eV, as often high as low. MgO's was about 3 eV too low, and that of an oxide of Al and Ti 1.5 eV too high. So a change in the barrier for electrons between insulators was no better than predicting none.", "caveats": ["By our own rule, a cell is partly crystallised if its cations' strongest Bragg peak is over half a perfect crystal's. Glassy ones have 0.15 to 0.4 of it, and some lie between.", "The hybrid's gaps of these glasses can miss those of real films by about 2 eV either way. Silica's is 9.9 eV against a measured 8.9 (Afanas'ev and Stesmans, 2000), and MgO's barriers on GaN are 2.3 eV for holes and 0.1 for electrons, against a measured 1.2 and 2.8 (Supardan and colleagues, 2019)."], "against_photoemission": "This very pair wasn't compared. In the check's Al₂O₃ on 4H-SiC, the insulator's conduction edge over the channel's valence edge is 0.82 eV below one group's measured value, and the barrier for holes is 0.71 eV above one group's measured value. In the check's Al₂Hf₂O₇ on 4H-SiC, the insulator's conduction edge over the channel's valence edge is 0.24 eV below one group's measured value, and the barrier for holes is 1.01 eV above one group's measured value. This design may miss by another amount.", "quench_ps": 13.8, "partly_crystallised": false, "strongest_bragg_peak_of_the_cations": 0.143, "barriers_ev": {"electrons": 1.2, "holes": 4.142}, "r2scan_gap_at_one_k_point_ev": 2.045, "largest_force_left_ev_angstrom": 0.068, "structure_from_learned_potential": {"lattice_angstrom": [[9.228, 5.328, 0.0], [-9.228, 5.328, 0.0], [0.0, 0.0, 45.795]], "sites_fractional": [["Si", 0.9936, 0.5013, 0.5982], ["Si", 0.1691, 0.8369, 0.5974], ["Si", 0.0014, 0.9984, 0.599], ["Si", 0.1604, 0.3322, 0.5977], ["Si", 0.3317, 0.666, 0.5969], ["Si", 0.3337, 0.1704, 0.599], ["Si", 0.4987, 0.5083, 0.599], ["Si", 0.6677, 0.8403, 0.5986], ["Si", 0.4979, 0.0049, 0.5986], ["Si", 0.6727, 0.3423, 0.5986], ["Si", 0.8368, 0.6731, 0.5974], ["Si", 0.8376, 0.1701, 0.5978], ["C", 0.1651, 0.6661, 0.5852], ["C", 0.3343, 0.0051, 0.5842], ["C", 0.1662, 0.1682, 0.5851], ["C", 0.33, 0.4982, 0.5843], ["C", 0.4986, 0.8368, 0.5848], ["C", 0.5021, 0.3396, 0.5865], ["C", 0.6667, 0.6715, 0.5852], ["C", 0.8358, 0.003, 0.5848], ["C", 0.6689, 0.1708, 0.5859], ["C", 0.8332, 0.505, 0.5832], ["C", 0.0025, 0.8364, 0.5831], ["C", 0.9986, 0.3374, 0.5838], ["Si", 0.1659, 0.6662, 0.5436], ["Si", 0.3333, 0.001, 0.5434], ["Si", 0.1664, 0.1664, 0.5437], ["Si", 0.3326, 0.4991, 0.5432], ["Si", 0.4998, 0.8343, 0.5435], ["Si", 0.5005, 0.3348, 0.5442], ["Si", 0.6666, 0.6675, 0.5437], ["Si", 0.8339, 0.0002, 0.5436], ["Si", 0.6671, 0.1674, 0.5439], ["Si", 0.8333, 0.5008, 0.5429], ["Si", 0.0003, 0.834, 0.543], ["Si", 0.9997, 0.3341, 0.5431], ["C", 0.1667, 0.5, 0.5298], ["C", 0.3333, 0.8333, 0.5298], ["C", 0.1667, 1.0, 0.5298], ["C", 0.3333, 0.3333, 0.5298], ["C", 0.5, 0.6667, 0.5298], ["C", 0.5, 0.1667, 0.5298], ["C", 0.6667, 0.5, 0.5298], ["C", 0.8333, 0.8333, 0.5298], ["C", 0.6667, 1.0, 0.5298], ["C", 0.8333, 0.3333, 0.5298], ["C", 0.0, 0.6667, 0.5298], ["C", 0.0, 0.1667, 0.5298], ["Si", 0.1667, 0.5, 0.4884], ["Si", 0.3333, 0.8333, 0.4884], ["Si", 0.1667, 1.0, 0.4884], ["Si", 0.3333, 0.3333, 0.4884], ["Si", 0.5, 0.6667, 0.4884], ["Si", 0.5, 0.1667, 0.4884], ["Si", 0.6667, 0.5, 0.4884], ["Si", 0.8333, 0.8333, 0.4884], ["Si", 0.6667, 1.0, 0.4884], ["Si", 0.8333, 0.3333, 0.4884], ["Si", 0.0, 0.6667, 0.4884], ["Si", 0.0, 0.1667, 0.4884], ["C", 0.1667, 0.6667, 0.4747], ["C", 0.3333, 0.0, 0.4747], ["C", 0.1667, 0.1667, 0.4747], ["C", 0.3333, 0.5, 0.4747], ["C", 0.5, 0.8333, 0.4747], ["C", 0.5, 0.3333, 0.4747], ["C", 0.6667, 0.6667, 0.4747], ["C", 0.8333, 0.0, 0.4747], ["C", 0.6667, 0.1667, 0.4747], ["C", 0.8333, 0.5, 0.4747], ["C", 0.0, 0.8333, 0.4747], ["C", 0.0, 0.3333, 0.4747], ["Si", 0.1667, 0.6667, 0.4335], ["Si", 0.3333, 0.0, 0.4335], ["Si", 0.1667, 0.1667, 0.4335], ["Si", 0.3333, 0.5, 0.4335], ["Si", 0.5, 0.8333, 0.4335], ["Si", 0.5, 0.3333, 0.4335], ["Si", 0.6667, 0.6667, 0.4335], ["Si", 0.8333, 0.0, 0.4335], ["Si", 0.6667, 0.1667, 0.4335], ["Si", 0.8333, 0.5, 0.4335], ["Si", 0.0, 0.8333, 0.4335], ["Si", 0.0, 0.3333, 0.4335], ["C", 1.0, 0.5, 0.4198], ["C", 0.1667, 0.8333, 0.4198], ["C", 0.0, 0.0, 0.4198], ["C", 0.1667, 0.3333, 0.4198], ["C", 0.3333, 0.6667, 0.4198], ["C", 0.3333, 0.1667, 0.4198], ["C", 0.5, 0.5, 0.4198], ["C", 0.6667, 0.8333, 0.4198], ["C", 0.5, 1.0, 0.4198], ["C", 0.6667, 0.3333, 0.4198], ["C", 0.8333, 0.6667, 0.4198], ["C", 0.8333, 0.1667, 0.4198], ["Si", 1.0, 0.5, 0.3785], ["Si", 0.1667, 0.8333, 0.3785], ["Si", 0.0, 0.0, 0.3785], ["Si", 0.1667, 0.3333, 0.3785], ["Si", 0.3333, 0.6667, 0.3785], ["Si", 0.3333, 0.1667, 0.3785], ["Si", 0.5, 0.5, 0.3785], ["Si", 0.6667, 0.8333, 0.3785], ["Si", 0.5, 1.0, 0.3785], ["Si", 0.6667, 0.3333, 0.3785], ["Si", 0.8333, 0.6667, 0.3785], ["Si", 0.8333, 0.1667, 0.3785], ["C", 0.1667, 0.6667, 0.3647], ["C", 0.3333, 0.0, 0.3647], ["C", 0.1667, 0.1667, 0.3647], ["C", 0.3333, 0.5, 0.3647], ["C", 0.5, 0.8333, 0.3647], ["C", 0.5, 0.3333, 0.3647], ["C", 0.6667, 0.6667, 0.3647], ["C", 0.8333, 0.0, 0.3647], ["C", 0.6667, 0.1667, 0.3647], ["C", 0.8333, 0.5, 0.3647], ["C", 0.0, 0.8333, 0.3647], ["C", 0.0, 0.3333, 0.3647], ["H", 0.1667, 0.6667, 0.3413], ["H", 0.3333, 0.0, 0.3413], ["H", 0.1667, 0.1667, 0.3413], ["H", 0.3333, 0.5, 0.3413], ["H", 0.5, 0.8333, 0.3413], ["H", 0.5, 0.3333, 0.3413], ["H", 0.6667, 0.6667, 0.3413], ["H", 0.8333, 0.0, 0.3413], ["H", 0.6667, 0.1667, 0.3413], ["H", 0.8333, 0.5, 0.3413], ["H", 0.0, 0.8333, 0.3413], ["H", 0.0, 0.3333, 0.3413], ["Si", 0.0059, 0.518, 0.9972], ["Si", 0.166, 0.8357, 0.0008], ["Si", 0.9982, 0.0029, 0.9989], ["Si", 0.1687, 0.3382, 0.9984], ["Si", 0.3394, 0.6734, 0.9978], ["Si", 0.3349, 0.1704, 0.001], ["Si", 0.5008, 0.5036, 0.9993], ["Si", 0.6666, 0.8379, 0.0004], ["Si", 0.4958, 0.9985, 0.0018], ["Si", 0.6696, 0.3377, 0.0017], ["Si", 0.8292, 0.6714, 0.9986], ["Si", 0.8258, 0.1736, 0.9974], ["C", 0.1722, 0.6724, 0.0135], ["C", 0.3308, 0.0031, 0.0143], ["C", 0.1665, 0.1694, 0.0131], ["C", 0.334, 0.5043, 0.013], ["C", 0.5005, 0.8359, 0.0146], ["C", 0.5013, 0.337, 0.014], ["C", 0.6652, 0.6698, 0.0138], ["C", 0.8341, 0.0086, 0.0123], ["C", 0.6637, 0.168, 0.0147], ["C", 0.8359, 0.5072, 0.0131], ["C", 0.9981, 0.8362, 0.0132], ["C", 0.9987, 0.3407, 0.0099], ["Si", 0.1678, 0.667, 0.0546], ["Si", 0.3326, 0.0004, 0.0554], ["Si", 0.1665, 0.1669, 0.0546], ["Si", 0.3335, 0.5012, 0.0543], ["Si", 0.4998, 0.833, 0.0552], ["Si", 0.5001, 0.3341, 0.0551], ["Si", 0.6662, 0.6669, 0.0548], ["Si", 0.8336, 0.0022, 0.0542], ["Si", 0.6666, 0.1665, 0.0553], ["Si", 0.8345, 0.5018, 0.0545], ["Si", 0.9993, 0.8337, 0.0546], ["Si", 0.9997, 0.335, 0.0534], ["C", 0.1667, 0.5, 0.0686], ["C", 0.3333, 0.8333, 0.0686], ["C", 0.1667, 1.0, 0.0686], ["C", 0.3333, 0.3333, 0.0686], ["C", 0.5, 0.6667, 0.0686], ["C", 0.5, 0.1667, 0.0686], ["C", 0.6667, 0.5, 0.0686], ["C", 0.8333, 0.8333, 0.0686], ["C", 0.6667, 1.0, 0.0686], ["C", 0.8333, 0.3333, 0.0686], ["C", 0.0, 0.6667, 0.0686], ["C", 0.0, 0.1667, 0.0686], ["Si", 0.1667, 0.5, 0.11], ["Si", 0.3333, 0.8333, 0.11], ["Si", 0.1667, 1.0, 0.11], ["Si", 0.3333, 0.3333, 0.11], ["Si", 0.5, 0.6667, 0.11], ["Si", 0.5, 0.1667, 0.11], ["Si", 0.6667, 0.5, 0.11], ["Si", 0.8333, 0.8333, 0.11], ["Si", 0.6667, 1.0, 0.11], ["Si", 0.8333, 0.3333, 0.11], ["Si", 0.0, 0.6667, 0.11], ["Si", 0.0, 0.1667, 0.11], ["C", 0.1667, 0.6667, 0.1237], ["C", 0.3333, 0.0, 0.1237], ["C", 0.1667, 0.1667, 0.1237], ["C", 0.3333, 0.5, 0.1237], ["C", 0.5, 0.8333, 0.1237], ["C", 0.5, 0.3333, 0.1237], ["C", 0.6667, 0.6667, 0.1237], ["C", 0.8333, 0.0, 0.1237], ["C", 0.6667, 0.1667, 0.1237], ["C", 0.8333, 0.5, 0.1237], ["C", 0.0, 0.8333, 0.1237], ["C", 0.0, 0.3333, 0.1237], ["Si", 0.1667, 0.6667, 0.165], ["Si", 0.3333, 0.0, 0.165], ["Si", 0.1667, 0.1667, 0.165], ["Si", 0.3333, 0.5, 0.165], ["Si", 0.5, 0.8333, 0.165], ["Si", 0.5, 0.3333, 0.165], ["Si", 0.6667, 0.6667, 0.165], ["Si", 0.8333, 0.0, 0.165], ["Si", 0.6667, 0.1667, 0.165], ["Si", 0.8333, 0.5, 0.165], ["Si", 0.0, 0.8333, 0.165], ["Si", 0.0, 0.3333, 0.165], ["C", 1.0, 0.5, 0.1786], ["C", 0.1667, 0.8333, 0.1786], ["C", 0.0, 0.0, 0.1786], ["C", 0.1667, 0.3333, 0.1786], ["C", 0.3333, 0.6667, 0.1786], ["C", 0.3333, 0.1667, 0.1786], ["C", 0.5, 0.5, 0.1786], ["C", 0.6667, 0.8333, 0.1786], ["C", 0.5, 1.0, 0.1786], ["C", 0.6667, 0.3333, 0.1786], ["C", 0.8333, 0.6667, 0.1786], ["C", 0.8333, 0.1667, 0.1786], ["Si", 1.0, 0.5, 0.2199], ["Si", 0.1667, 0.8333, 0.2199], ["Si", 0.0, 0.0, 0.2199], ["Si", 0.1667, 0.3333, 0.2199], ["Si", 0.3333, 0.6667, 0.2199], ["Si", 0.3333, 0.1667, 0.2199], ["Si", 0.5, 0.5, 0.2199], ["Si", 0.6667, 0.8333, 0.2199], ["Si", 0.5, 1.0, 0.2199], ["Si", 0.6667, 0.3333, 0.2199], ["Si", 0.8333, 0.6667, 0.2199], ["Si", 0.8333, 0.1667, 0.2199], ["C", 0.1667, 0.6667, 0.2337], ["C", 0.3333, 0.0, 0.2337], ["C", 0.1667, 0.1667, 0.2337], ["C", 0.3333, 0.5, 0.2337], ["C", 0.5, 0.8333, 0.2337], ["C", 0.5, 0.3333, 0.2337], ["C", 0.6667, 0.6667, 0.2337], ["C", 0.8333, 0.0, 0.2337], ["C", 0.6667, 0.1667, 0.2337], ["C", 0.8333, 0.5, 0.2337], ["C", 0.0, 0.8333, 0.2337], ["C", 0.0, 0.3333, 0.2337], ["H", 0.1667, 0.6667, 0.2571], ["H", 0.3333, 0.0, 0.2571], ["H", 0.1667, 0.1667, 0.2571], ["H", 0.3333, 0.5, 0.2571], ["H", 0.5, 0.8333, 0.2571], ["H", 0.5, 0.3333, 0.2571], ["H", 0.6667, 0.6667, 0.2571], ["H", 0.8333, 0.0, 0.2571], ["H", 0.6667, 0.1667, 0.2571], ["H", 0.8333, 0.5, 0.2571], ["H", 0.0, 0.8333, 0.2571], ["H", 0.0, 0.3333, 0.2571], ["O", 0.0253, 0.8326, 0.6869], ["Al", 0.0575, 0.0361, 0.7525], ["B", 0.4426, 0.6279, 0.6459], ["O", 0.0309, 0.0367, 0.8319], ["O", 0.7761, 0.623, 0.903], ["O", 0.1747, 0.1781, 0.8712], ["O", 0.3427, 0.6538, 0.6326], ["B", 0.118, 0.0768, 0.8054], ["O", 0.4481, 0.3166, 0.7405], ["O", 0.8512, 0.8984, 0.9199], ["O", 0.3283, 0.8773, 0.7502], ["O", 0.3236, 0.3085, 0.911], ["O", 0.5784, 0.2073, 0.8714], ["O", 0.49, 0.5394, 0.6348], ["O", 0.2153, 0.4061, 0.8098], ["O", 0.8924, 0.8864, 0.7367], ["B", 0.3734, 0.8052, 0.8553], ["B", 0.6959, 0.2264, 0.9511], ["O", 0.5862, 0.7034, 0.9167], ["Al", 0.6328, 0.8861, 0.6688], ["O", 0.9892, 0.9957, 0.9635], ["Al", 0.8702, 0.8397, 0.6988], ["B", 0.9962, 0.2361, 0.6474], ["O", 0.8644, 0.1774, 0.6338], ["O", 0.7849, 0.0691, 0.7487], ["O", 0.0837, 0.7216, 0.9194], ["O", 0.4926, 0.0172, 0.6336], ["Al", 0.4376, 0.8132, 0.7633], ["O", 0.1042, 0.182, 0.7825], ["Al", 0.0166, 0.8303, 0.6477], ["O", 0.0047, 0.9815, 0.6344], ["O", 0.8368, 0.5099, 0.6753], ["O", 0.0653, 0.6733, 0.798], ["O", 0.6226, 0.4151, 0.703], ["Al", 0.3712, 0.5824, 0.815], ["Al", 0.3315, 0.6552, 0.6982], ["O", 0.7922, 0.9497, 0.6909], ["O", 0.3374, 0.1819, 0.6342], ["Al", 0.5678, 0.1175, 0.8385], ["O", 0.4875, 0.5284, 0.72], ["O", 0.0639, 0.9478, 0.7862], ["O", 0.3033, 0.2447, 0.6818], ["Al", 0.4129, 0.0754, 0.9441], ["O", 0.3966, 0.7125, 0.8401], ["O", 0.3492, 0.1048, 0.7657], ["O", 0.7157, 0.4553, 0.8012], ["Al", 0.0605, 0.4377, 0.7286], ["O", 0.168, 0.8383, 0.6325], ["O", 0.9623, 0.4887, 0.6339], ["B", 0.2786, 0.9672, 0.7509], ["O", 0.6634, 0.85, 0.6337], ["O", 0.0222, 0.5667, 0.9622], ["O", 0.1875, 0.3337, 0.9635], ["O", 0.8865, 0.2925, 0.7208], ["Al", 0.5181, 0.7925, 0.9411], ["O", 0.7007, 0.369, 0.6342], ["Al", 0.6689, 0.5586, 0.824], ["O", 0.4757, 0.986, 0.9665], ["O", 0.819, 0.6751, 0.9636], ["B", 0.8336, 0.4609, 0.6474], ["O", 0.8074, 0.4224, 0.8843], ["B", 0.1413, 0.3312, 0.7868], ["B", 0.7607, 0.5223, 0.8851], ["Al", 0.1347, 0.5957, 0.7764], ["O", 0.0981, 0.924, 0.8705], ["O", 0.8323, 0.7378, 0.8223], ["O", 0.1652, 0.8309, 0.9648], ["B", 0.7012, 0.3454, 0.8628], ["B", 0.7299, 0.9852, 0.7753], ["O", 0.4948, 0.4867, 0.9637], ["Al", 0.34, 0.3424, 0.9479], ["O", 0.2453, 0.7494, 0.6915], ["O", 0.8112, 0.3084, 0.7843], ["O", 0.3474, 0.1773, 0.9636], ["O", 0.2662, 0.1318, 0.8132], ["Al", 0.7401, 0.7027, 0.9331], ["O", 0.7887, 0.1802, 0.9615], ["Al", 0.1826, 0.8497, 0.8928], ["B", 0.3648, 0.1175, 0.7985], ["B", 0.9755, 0.0025, 0.9341], ["O", 0.2507, 0.7755, 0.8685], ["O", 0.0019, 0.2181, 0.6769], ["O", 0.4212, 0.1071, 0.6753], ["B", 0.7588, 0.3594, 0.8055], ["O", 0.6008, 0.174, 0.9276], ["O", 0.4805, 0.6923, 0.674], ["Al", 0.7585, 0.2252, 0.751], ["O", 0.0839, 0.6103, 0.7377], ["Al", 0.1289, 0.7763, 0.7124], ["O", 0.5864, 0.1928, 0.7432], ["O", 0.0885, 0.1073, 0.9192], ["Al", 0.1743, 0.2794, 0.6947], ["O", 0.6531, 0.7259, 0.7506], ["O", 0.7509, 0.9068, 0.8602], ["O", 0.0651, 0.1552, 0.7235], ["Al", 0.5285, 0.0507, 0.8958], ["O", 0.8571, 0.6839, 0.6325], ["O", 0.6683, 0.4713, 0.8583], ["B", 0.5255, 0.423, 0.7206], ["O", 0.7445, 0.6629, 0.6926], ["O", 0.4926, 0.9559, 0.858], ["O", 0.676, 0.3268, 0.9661], ["Al", 0.885, 0.1214, 0.7117], ["Al", 0.6974, 0.8663, 0.8957], ["O", 0.5244, 0.5704, 0.8121], ["O", 0.4506, 0.7215, 0.7304], ["Al", 0.9585, 0.7488, 0.7955], ["B", 0.354, 0.1775, 0.6637], ["O", 0.6624, 0.8365, 0.9653], ["B", 0.4792, 0.2144, 0.7487], ["O", 0.2043, 0.46, 0.7045], ["O", 0.0983, 0.4045, 0.7658], ["O", 0.581, 0.928, 0.9107], ["B", 0.7352, 0.5328, 0.6894], ["O", 0.3219, 0.6605, 0.7833], ["O", 0.5678, 0.9975, 0.6802], ["O", 0.3476, 0.9959, 0.9097], ["O", 0.7382, 0.2922, 0.8338], ["O", 0.129, 0.3159, 0.6336], ["B", 0.4917, 0.0404, 0.6632], ["B", 0.1052, 0.043, 0.8599], ["B", 0.0873, 0.7023, 0.9481], ["B", 0.1977, 0.2005, 0.9008], ["O", 0.8143, 0.9637, 0.7936], ["O", 0.4805, 0.1149, 0.8071], ["O", 0.589, 0.9402, 0.7804], ["O", 0.3604, 0.6891, 0.9622], ["B", 0.7951, 0.7587, 0.7523], ["Al", 0.8338, 0.9047, 0.8289], ["O", 0.1624, 0.9412, 0.7345], ["B", 0.5338, 0.6546, 0.734], ["O", 0.8475, 0.6838, 0.7643]]}, "structure_after_r2scan": {"lattice_angstrom": [[9.228, 5.328, 0.0], [-9.228, 5.328, 0.0], [0.0, 0.0, 45.795]], "sites_fractional": [["Si", 0.9944, 0.4975, 0.5981], ["Si", 0.1703, 0.8332, 0.5977], ["Si", 0.0016, 0.9944, 0.5994], ["Si", 0.1604, 0.3281, 0.5982], ["Si", 0.333, 0.6627, 0.5973], ["Si", 0.3348, 0.1663, 0.5992], ["Si", 0.4983, 0.5026, 0.5987], ["Si", 0.6672, 0.835, 0.5987], ["Si", 0.4992, 0.0007, 0.5985], ["Si", 0.6726, 0.3379, 0.5985], ["Si", 0.836, 0.6684, 0.5978], ["Si", 0.8373, 0.1661, 0.5981], ["C", 0.1661, 0.6631, 0.5855], ["C", 0.3351, 0.0015, 0.5845], ["C", 0.1669, 0.1648, 0.5856], ["C", 0.3294, 0.4945, 0.5845], ["C", 0.4992, 0.8334, 0.5849], ["C", 0.5021, 0.3354, 0.5866], ["C", 0.6666, 0.6673, 0.5853], ["C", 0.8355, 0.9991, 0.5853], ["C", 0.669, 0.1673, 0.586], ["C", 0.8334, 0.5016, 0.5835], ["C", 0.0025, 0.8325, 0.5836], ["C", 0.999, 0.3338, 0.5842], ["Si", 0.1662, 0.6656, 0.5436], ["Si", 0.3333, 0.0003, 0.5434], ["Si", 0.1665, 0.1658, 0.5439], ["Si", 0.3322, 0.4983, 0.5433], ["Si", 0.4998, 0.8335, 0.5436], ["Si", 0.5005, 0.334, 0.544], ["Si", 0.6668, 0.6667, 0.5437], ["Si", 0.8339, 0.9995, 0.5437], ["Si", 0.6673, 0.1668, 0.5438], ["Si", 0.8334, 0.5004, 0.543], ["Si", 0.0004, 0.8334, 0.5432], ["Si", 0.9998, 0.3336, 0.5432], ["C", 0.1667, 0.5, 0.5298], ["C", 0.3333, 0.8333, 0.5298], ["C", 0.1667, 1.0, 0.5298], ["C", 0.3333, 0.3333, 0.5298], ["C", 0.5, 0.6667, 0.5298], ["C", 0.5, 0.1667, 0.5298], ["C", 0.6667, 0.5, 0.5298], ["C", 0.8333, 0.8333, 0.5298], ["C", 0.6667, 1.0, 0.5298], ["C", 0.8333, 0.3333, 0.5298], ["C", 0.0, 0.6667, 0.5298], ["C", 0.0, 0.1667, 0.5298], ["Si", 0.1667, 0.5, 0.4884], ["Si", 0.3333, 0.8333, 0.4884], ["Si", 0.1667, 1.0, 0.4884], ["Si", 0.3333, 0.3333, 0.4884], ["Si", 0.5, 0.6667, 0.4884], ["Si", 0.5, 0.1667, 0.4884], ["Si", 0.6667, 0.5, 0.4884], ["Si", 0.8333, 0.8333, 0.4884], ["Si", 0.6667, 1.0, 0.4884], ["Si", 0.8333, 0.3333, 0.4884], ["Si", 0.0, 0.6667, 0.4884], ["Si", 0.0, 0.1667, 0.4884], ["C", 0.1667, 0.6667, 0.4747], ["C", 0.3333, 0.0, 0.4747], ["C", 0.1667, 0.1667, 0.4747], ["C", 0.3333, 0.5, 0.4747], ["C", 0.5, 0.8333, 0.4747], ["C", 0.5, 0.3333, 0.4747], ["C", 0.6667, 0.6667, 0.4747], ["C", 0.8333, 0.0, 0.4747], ["C", 0.6667, 0.1667, 0.4747], ["C", 0.8333, 0.5, 0.4747], ["C", 0.0, 0.8333, 0.4747], ["C", 0.0, 0.3333, 0.4747], ["Si", 0.1667, 0.6667, 0.4335], ["Si", 0.3333, 0.0, 0.4335], ["Si", 0.1667, 0.1667, 0.4335], ["Si", 0.3333, 0.5, 0.4335], ["Si", 0.5, 0.8333, 0.4335], ["Si", 0.5, 0.3333, 0.4335], ["Si", 0.6667, 0.6667, 0.4335], ["Si", 0.8333, 0.0, 0.4335], ["Si", 0.6667, 0.1667, 0.4335], ["Si", 0.8333, 0.5, 0.4335], ["Si", 0.0, 0.8333, 0.4335], ["Si", 0.0, 0.3333, 0.4335], ["C", 1.0, 0.5, 0.4198], ["C", 0.1667, 0.8333, 0.4198], ["C", 0.0, 0.0, 0.4198], ["C", 0.1667, 0.3333, 0.4198], ["C", 0.3333, 0.6667, 0.4198], ["C", 0.3333, 0.1667, 0.4198], ["C", 0.5, 0.5, 0.4198], ["C", 0.6667, 0.8333, 0.4198], ["C", 0.5, 1.0, 0.4198], ["C", 0.6667, 0.3333, 0.4198], ["C", 0.8333, 0.6667, 0.4198], ["C", 0.8333, 0.1667, 0.4198], ["Si", 1.0, 0.5, 0.3785], ["Si", 0.1667, 0.8333, 0.3785], ["Si", 0.0, 0.0, 0.3785], ["Si", 0.1667, 0.3333, 0.3785], ["Si", 0.3333, 0.6667, 0.3785], ["Si", 0.3333, 0.1667, 0.3785], ["Si", 0.5, 0.5, 0.3785], ["Si", 0.6667, 0.8333, 0.3785], ["Si", 0.5, 1.0, 0.3785], ["Si", 0.6667, 0.3333, 0.3785], ["Si", 0.8333, 0.6667, 0.3785], ["Si", 0.8333, 0.1667, 0.3785], ["C", 0.1667, 0.6667, 0.3647], ["C", 0.3333, 0.0, 0.3647], ["C", 0.1667, 0.1667, 0.3647], ["C", 0.3333, 0.5, 0.3647], ["C", 0.5, 0.8333, 0.3647], ["C", 0.5, 0.3333, 0.3647], ["C", 0.6667, 0.6667, 0.3647], ["C", 0.8333, 0.0, 0.3647], ["C", 0.6667, 0.1667, 0.3647], ["C", 0.8333, 0.5, 0.3647], ["C", 0.0, 0.8333, 0.3647], ["C", 0.0, 0.3333, 0.3647], ["H", 0.1667, 0.6667, 0.3413], ["H", 0.3333, 0.0, 0.3413], ["H", 0.1667, 0.1667, 0.3413], ["H", 0.3333, 0.5, 0.3413], ["H", 0.5, 0.8333, 0.3413], ["H", 0.5, 0.3333, 0.3413], ["H", 0.6667, 0.6667, 0.3413], ["H", 0.8333, 0.0, 0.3413], ["H", 0.6667, 0.1667, 0.3413], ["H", 0.8333, 0.5, 0.3413], ["H", 0.0, 0.8333, 0.3413], ["H", 0.0, 0.3333, 0.3413], ["Si", 0.0048, 0.5114, 0.9983], ["Si", 0.1646, 0.8308, 0.0012], ["Si", 0.9974, 0.9981, 0.9992], ["Si", 0.1679, 0.3336, 0.9985], ["Si", 0.3392, 0.669, 0.9983], ["Si", 0.3338, 0.1653, 0.0013], ["Si", 0.4991, 0.4984, 0.9995], ["Si", 0.6662, 0.8344, 0.0007], ["Si", 0.4948, 0.9948, 0.0025], ["Si", 0.6683, 0.3327, 0.0016], ["Si", 0.8286, 0.6658, 0.9994], ["Si", 0.8255, 0.1688, 0.9981], ["C", 0.1717, 0.6684, 0.0138], ["C", 0.3293, 0.9988, 0.0146], ["C", 0.1654, 0.165, 0.013], ["C", 0.3329, 0.5001, 0.0132], ["C", 0.5003, 0.8325, 0.0148], ["C", 0.5006, 0.3328, 0.0139], ["C", 0.6643, 0.6658, 0.0138], ["C", 0.834, 0.0047, 0.0124], ["C", 0.6631, 0.1644, 0.0149], ["C", 0.8345, 0.5019, 0.0133], ["C", 0.9973, 0.8322, 0.0133], ["C", 0.9986, 0.3363, 0.0102], ["Si", 0.168, 0.6665, 0.0548], ["Si", 0.3321, 0.9997, 0.0555], ["Si", 0.1663, 0.1661, 0.0546], ["Si", 0.3333, 0.5005, 0.0544], ["Si", 0.4997, 0.8324, 0.0553], ["Si", 0.5001, 0.3334, 0.0551], ["Si", 0.6658, 0.666, 0.0548], ["Si", 0.8335, 0.0015, 0.0543], ["Si", 0.6664, 0.1659, 0.0554], ["Si", 0.8339, 0.5006, 0.0547], ["Si", 0.9992, 0.833, 0.0547], ["Si", 0.9997, 0.3341, 0.0536], ["C", 0.1667, 0.5, 0.0686], ["C", 0.3333, 0.8333, 0.0686], ["C", 0.1667, 1.0, 0.0686], ["C", 0.3333, 0.3333, 0.0686], ["C", 0.5, 0.6667, 0.0686], ["C", 0.5, 0.1667, 0.0686], ["C", 0.6667, 0.5, 0.0686], ["C", 0.8333, 0.8333, 0.0686], ["C", 0.6667, 1.0, 0.0686], ["C", 0.8333, 0.3333, 0.0686], ["C", 0.0, 0.6667, 0.0686], ["C", 0.0, 0.1667, 0.0686], ["Si", 0.1667, 0.5, 0.11], ["Si", 0.3333, 0.8333, 0.11], ["Si", 0.1667, 1.0, 0.11], ["Si", 0.3333, 0.3333, 0.11], ["Si", 0.5, 0.6667, 0.11], ["Si", 0.5, 0.1667, 0.11], ["Si", 0.6667, 0.5, 0.11], ["Si", 0.8333, 0.8333, 0.11], ["Si", 0.6667, 1.0, 0.11], ["Si", 0.8333, 0.3333, 0.11], ["Si", 0.0, 0.6667, 0.11], ["Si", 0.0, 0.1667, 0.11], ["C", 0.1667, 0.6667, 0.1237], ["C", 0.3333, 0.0, 0.1237], ["C", 0.1667, 0.1667, 0.1237], ["C", 0.3333, 0.5, 0.1237], ["C", 0.5, 0.8333, 0.1237], ["C", 0.5, 0.3333, 0.1237], ["C", 0.6667, 0.6667, 0.1237], ["C", 0.8333, 0.0, 0.1237], ["C", 0.6667, 0.1667, 0.1237], ["C", 0.8333, 0.5, 0.1237], ["C", 0.0, 0.8333, 0.1237], ["C", 0.0, 0.3333, 0.1237], ["Si", 0.1667, 0.6667, 0.165], ["Si", 0.3333, 0.0, 0.165], ["Si", 0.1667, 0.1667, 0.165], ["Si", 0.3333, 0.5, 0.165], ["Si", 0.5, 0.8333, 0.165], ["Si", 0.5, 0.3333, 0.165], ["Si", 0.6667, 0.6667, 0.165], ["Si", 0.8333, 0.0, 0.165], ["Si", 0.6667, 0.1667, 0.165], ["Si", 0.8333, 0.5, 0.165], ["Si", 0.0, 0.8333, 0.165], ["Si", 0.0, 0.3333, 0.165], ["C", 1.0, 0.5, 0.1786], ["C", 0.1667, 0.8333, 0.1786], ["C", 0.0, 0.0, 0.1786], ["C", 0.1667, 0.3333, 0.1786], ["C", 0.3333, 0.6667, 0.1786], ["C", 0.3333, 0.1667, 0.1786], ["C", 0.5, 0.5, 0.1786], ["C", 0.6667, 0.8333, 0.1786], ["C", 0.5, 1.0, 0.1786], ["C", 0.6667, 0.3333, 0.1786], ["C", 0.8333, 0.6667, 0.1786], ["C", 0.8333, 0.1667, 0.1786], ["Si", 1.0, 0.5, 0.2199], ["Si", 0.1667, 0.8333, 0.2199], ["Si", 0.0, 0.0, 0.2199], ["Si", 0.1667, 0.3333, 0.2199], ["Si", 0.3333, 0.6667, 0.2199], ["Si", 0.3333, 0.1667, 0.2199], ["Si", 0.5, 0.5, 0.2199], ["Si", 0.6667, 0.8333, 0.2199], ["Si", 0.5, 1.0, 0.2199], ["Si", 0.6667, 0.3333, 0.2199], ["Si", 0.8333, 0.6667, 0.2199], ["Si", 0.8333, 0.1667, 0.2199], ["C", 0.1667, 0.6667, 0.2337], ["C", 0.3333, 0.0, 0.2337], ["C", 0.1667, 0.1667, 0.2337], ["C", 0.3333, 0.5, 0.2337], ["C", 0.5, 0.8333, 0.2337], ["C", 0.5, 0.3333, 0.2337], ["C", 0.6667, 0.6667, 0.2337], ["C", 0.8333, 0.0, 0.2337], ["C", 0.6667, 0.1667, 0.2337], ["C", 0.8333, 0.5, 0.2337], ["C", 0.0, 0.8333, 0.2337], ["C", 0.0, 0.3333, 0.2337], ["H", 0.1667, 0.6667, 0.2571], ["H", 0.3333, 0.0, 0.2571], ["H", 0.1667, 0.1667, 0.2571], ["H", 0.3333, 0.5, 0.2571], ["H", 0.5, 0.8333, 0.2571], ["H", 0.5, 0.3333, 0.2571], ["H", 0.6667, 0.6667, 0.2571], ["H", 0.8333, 0.0, 0.2571], ["H", 0.6667, 0.1667, 0.2571], ["H", 0.8333, 0.5, 0.2571], ["H", 0.0, 0.8333, 0.2571], ["H", 0.0, 0.3333, 0.2571], ["O", 0.0189, 0.8068, 0.6868], ["Al", 0.0537, 0.9994, 0.7524], ["B", 0.4408, 0.6141, 0.6459], ["O", 0.0312, 0.0048, 0.8321], ["O", 0.7741, 0.5853, 0.9035], ["O", 0.1814, 0.1518, 0.8708], ["O", 0.3465, 0.6491, 0.6331], ["B", 0.1167, 0.0406, 0.8055], ["O", 0.4485, 0.28, 0.7418], ["O", 0.8546, 0.8732, 0.9199], ["O", 0.3172, 0.8326, 0.7563], ["O", 0.3197, 0.2915, 0.9112], ["O", 0.5789, 0.1726, 0.8715], ["O", 0.487, 0.5257, 0.6348], ["O", 0.2113, 0.3651, 0.8108], ["O", 0.8883, 0.8488, 0.7372], ["B", 0.3702, 0.7681, 0.8572], ["B", 0.6941, 0.2157, 0.9515], ["O", 0.5918, 0.6814, 0.9174], ["Al", 0.6279, 0.8643, 0.6691], ["O", 0.9886, 0.9872, 0.9635], ["Al", 0.8614, 0.8074, 0.699], ["B", 0.9946, 0.2222, 0.6477], ["O", 0.8634, 0.1706, 0.6343], ["O", 0.7832, 0.0319, 0.7495], ["O", 0.0774, 0.7049, 0.9203], ["O", 0.498, 0.0072, 0.6338], ["Al", 0.4344, 0.7727, 0.7657], ["O", 0.1033, 0.1457, 0.7823], ["Al", 0.0167, 0.8232, 0.6474], ["O", 0.0058, 0.976, 0.635], ["O", 0.8363, 0.4874, 0.6762], ["O", 0.058, 0.6313, 0.7997], ["O", 0.6195, 0.381, 0.7038], ["Al", 0.3657, 0.5418, 0.8172], ["Al", 0.3274, 0.6243, 0.6994], ["O", 0.7857, 0.9194, 0.6916], ["O", 0.3423, 0.1733, 0.6346], ["Al", 0.5682, 0.0789, 0.8391], ["O", 0.4786, 0.4885, 0.7213], ["O", 0.0618, 0.9109, 0.7864], ["O", 0.3065, 0.2258, 0.683], ["Al", 0.4107, 0.0657, 0.9444], ["O", 0.3892, 0.6709, 0.8424], ["O", 0.3449, 0.0661, 0.7663], ["O", 0.7148, 0.4196, 0.8023], ["Al", 0.0549, 0.4034, 0.7297], ["O", 0.1694, 0.8332, 0.633], ["O", 0.9637, 0.4825, 0.6341], ["B", 0.2723, 0.9247, 0.7528], ["O", 0.6606, 0.8353, 0.6341], ["O", 0.0211, 0.556, 0.9633], ["O", 0.1862, 0.3262, 0.9637], ["O", 0.8819, 0.2567, 0.722], ["Al", 0.5198, 0.7675, 0.9417], ["O", 0.7008, 0.3612, 0.6344], ["Al", 0.6675, 0.5223, 0.8251], ["O", 0.4726, 0.9818, 0.9675], ["O", 0.8197, 0.6633, 0.9642], ["B", 0.834, 0.448, 0.6474], ["O", 0.8086, 0.3853, 0.885], ["B", 0.1392, 0.2948, 0.7873], ["B", 0.7621, 0.4851, 0.8859], ["Al", 0.1336, 0.5628, 0.7772], ["O", 0.1034, 0.8971, 0.8703], ["O", 0.8304, 0.702, 0.8233], ["O", 0.1615, 0.8208, 0.9652], ["B", 0.7027, 0.3101, 0.8632], ["B", 0.7294, 0.9473, 0.7759], ["O", 0.4908, 0.4788, 0.9638], ["Al", 0.3369, 0.3322, 0.9481], ["O", 0.2428, 0.7203, 0.6935], ["O", 0.8047, 0.2687, 0.7848], ["O", 0.3453, 0.1691, 0.9635], ["O", 0.2646, 0.0947, 0.8136], ["Al", 0.7459, 0.6765, 0.9322], ["O", 0.7886, 0.1734, 0.9621], ["Al", 0.1846, 0.8255, 0.8939], ["B", 0.364, 0.081, 0.7991], ["B", 0.9759, 0.9846, 0.9342], ["O", 0.2518, 0.7412, 0.8719], ["O", 0.9987, 0.192, 0.677], ["O", 0.4219, 0.0895, 0.6756], ["B", 0.7558, 0.3218, 0.8061], ["O", 0.5994, 0.1585, 0.9277], ["O", 0.4777, 0.6704, 0.6749], ["Al", 0.7526, 0.1846, 0.7517], ["O", 0.0761, 0.5742, 0.7387], ["Al", 0.1161, 0.7404, 0.7116], ["O", 0.579, 0.1471, 0.7437], ["O", 0.0837, 0.0891, 0.918], ["Al", 0.1702, 0.2508, 0.6948], ["O", 0.6483, 0.6858, 0.7514], ["O", 0.7524, 0.8785, 0.8608], ["O", 0.0612, 0.1187, 0.7231], ["Al", 0.5273, 0.0255, 0.8977], ["O", 0.8558, 0.6773, 0.6333], ["O", 0.6706, 0.4352, 0.859], ["B", 0.5195, 0.385, 0.7212], ["O", 0.7364, 0.6294, 0.6953], ["O", 0.4884, 0.9188, 0.8586], ["O", 0.6723, 0.3166, 0.9659], ["Al", 0.8831, 0.0904, 0.7115], ["Al", 0.7002, 0.8447, 0.8965], ["O", 0.5203, 0.5318, 0.8147], ["O", 0.445, 0.6841, 0.732], ["Al", 0.9557, 0.7116, 0.7963], ["B", 0.3573, 0.1624, 0.6638], ["O", 0.6632, 0.8331, 0.9657], ["B", 0.4746, 0.1732, 0.749], ["O", 0.1996, 0.4294, 0.7057], ["O", 0.0962, 0.3696, 0.7666], ["O", 0.5832, 0.9054, 0.9114], ["B", 0.7304, 0.5019, 0.6905], ["O", 0.3183, 0.6201, 0.7855], ["O", 0.5652, 0.9771, 0.6808], ["O", 0.3469, 0.9751, 0.9104], ["O", 0.7393, 0.2563, 0.8344], ["O", 0.128, 0.3076, 0.6345], ["B", 0.4935, 0.0244, 0.6633], ["B", 0.1106, 0.0162, 0.8598], ["B", 0.0844, 0.69, 0.9492], ["B", 0.1977, 0.1803, 0.9005], ["O", 0.8144, 0.9268, 0.7943], ["O", 0.4802, 0.0807, 0.808], ["O", 0.5885, 0.9015, 0.7815], ["O", 0.3612, 0.6799, 0.9626], ["B", 0.7911, 0.7199, 0.7525], ["Al", 0.8343, 0.8702, 0.8298], ["O", 0.1608, 0.9014, 0.735], ["B", 0.5286, 0.6166, 0.7348], ["O", 0.8448, 0.6475, 0.7652]]}, "definitions": "The barrier for holes is the channel's valence edge less the insulator's, and that for electrons is the insulator's conduction edge less the channel's. By our own rule, the glass's valence edge passes over one filled level for every 20 anions, which in oxides usually puts it 0.2 to 0.7 eV under the highest, and with nitrogen can put it further. Its conduction edge passes over up to as many empty levels that are spread over fewer than ten atoms.", "run_times": ["r²SCAN and HSE06 on the channel's crystal (8 atoms): 8 s on 16 vCPUs (Intel Xeon).", "melt, quench and vibrations of the glass with PET-MAD, 6 runs (130 atoms): 977 to 2,703 s each on 4 vCPUs (AMD EPYC, Intel Xeon).", "r²SCAN relaxation of the glass in the DFT code, 6 runs (130 atoms): 220 to 573 s each on 16 vCPUs (AMD EPYC, Intel Xeon).", "levels of the glass in the DFT code, once with HSE06 and twice with dielectric-dependent PBE0, 6 runs (130 atoms): 246 to 554 s each on 16 vCPUs (AMD EPYC, Intel Xeon).", "melt and quench of the insulator on the channel with PET-MAD, 10 runs (300 atoms): 1,374 to 2,639 s each on 16 vCPUs (AMD EPYC, Intel Xeon).", "r²SCAN relaxation of the stack in the DFT code, 10 runs (396 atoms): 157 to 481 s each on 16 vCPUs (AMD EPYC, Intel Xeon)."]}